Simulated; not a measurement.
{"formula": "Nb3SBr7", "space_group": "P3m1", "property": "point defect", "of": {"defect": "Br vacancy", "site": ["Br", "3d", 0.5017, 0.4983, 0.2283]}, "method": {"name": "DD-RSH-CAM supercell at one k-point, with the atoms held where r²SCAN+rVV10 left them after a search in PBEsol, and corrected for its size", "program": "VASP 6.6.1, with our DFT code for the band gap and the permittivities, and pydefect 0.10.1 for the correction", "known_error": "Seven anion vacancies' levels were 0.2 eV from measured ones on average."}, "notes": ["Charges from +3 to −1 were calculated, in a supercell of 55 atoms whose images lie 9.5 Å apart. There, at one mean-value k-point, away from Γ, VASP relaxed 16 defect structures with PBEsol, and then, with r²SCAN+rVV10, the best at each charge that the defect held. A relaxation stops, often at its first step in the second functional, once it is predicted to gain under 4 meV more in the first or 8 meV in the second, and that gain is counted. One that runs out of steps may have up to 50 meV left. The size correction (after Kumagai and Oba) uses a static permittivity of 5.2 to 9.4 by axis. Of three sites it is on the one that is lowest at a charge of +1, by 0.46 and 1.00 eV in PBEsol. Its other charges were started only there, and on another site its levels may differ.", "VASP then ran DD-RSH-CAM on three of the defect's structures and on the perfect cell, with the atoms held. Those are the states that were stable in r²SCAN or might become so, and the hybrid hasn't tested any other charge. The valence-band top is the perfect cell's highest level, moved by r²SCAN's step from its k-point to the true top, and the gap of 2.0 eV is DD-RSH-CAM's by our DFT code. DD-RSH-CAM's share of exact exchange falls from 100% at short range to 16% at long range, which is the inverse of the crystal's electronic permittivity, and is half way between at 0.4 Å. Where a band edge is made of d levels whose shell isn't full, DD-RSH-CAM's gap can be far too wide: by 1 to 3 eV in the monoxides from MnO to NiO (Liu et al., 2020, J. Phys.: Condens. Matter 32, 015502). In our tests it is 0.7 eV too wide in TiO₂, whose shell is empty, and in LiCoO₂, whose cobalt has no moment, it is 6.5 eV where HSE06 gives 4.2.", "Each charge's spin was chosen at a k-point that splits degenerate levels, and in PBEsol unless another came close there, so a higher one may be the true one."], "caution": "Some of these results are doubtful; see the notes after them.", "structure": {"cell": {"a": 7.114, "c": 6.32}, "sites": [["Nb", "3d", 0.1347, 0.8653, 0], ["S", "1a", 0, 0, 0.2729], ["Br", "1b", "1/3", "2/3", 0.7775], ["Br", "3d", 0.5017, 0.4983, 0.2283], ["Br", "3d", 0.8308, 0.1692, 0.7324]], "relaxed_in": "r²SCAN+rVV10", "starting_structure": "a calculated one from the Materials Project"}, "values": {"host_band_gap_eV": 2.03, "stable_charges": [1, 0, -1], "transition_levels": [{"charges": "+1/0", "above_valence_band_eV": 1.45, "below_conduction_band_eV": 0.59}, {"charges": "0/-1", "above_valence_band_eV": 1.53, "below_conduction_band_eV": 0.5}]}, "ground_state": {"method": "r²SCAN+rVV10", "program": "our DFT code", "energy_above_hull_meV_per_atom": 0, "magnetic_order": "none"}, "notes_on_the_results": {"notes": ["As the Fermi level rises through the gap, the defect's charge goes from +1 to 0, then −1. (+1/0) lies 1.45 eV above the valence-band top and 0.59 eV below the conduction-band bottom. (0/−1) lies 1.53 eV above the valence-band top and 0.50 eV below the conduction-band bottom.", "Counting from the valence-band top, the study from r²SCAN+rVV10's energies, in HSE06's gap of 1.6 eV, has (+1/−1) at 1.34 eV. That puts (+1/−1) 0.27 eV below HSE06's conduction-band bottom.", "At a charge of +1, its 2 nearest Nb (at first 2.70 Å away) move about 0.2 Å outwards. At a charge of 0, with one unpaired electron and 76% of the atoms' spin on two Nb, its 2 nearest Nb (at first 2.70 Å away) move about 0.2 Å outwards. At a charge of −1, with two unpaired electrons and 81% of the atoms' spin on four Nb, its 2 nearest Nb (at first 2.70 Å away) move about 0.15 Å outwards.", "The charge 0 is stable by only 0.04 eV, which is within this method's error, so it may not be stable at all.", "The remaining notes are on the crystal's structure and ground state.", "At its size, the gap in r²SCAN+rVV10 is typically 20 to 40% too narrow, by our tests, and can be under half the real one."]}, "run_times": {"this_property": ["Our DFT code, r²SCAN DFPT permittivity and Born charges with their ground state (11 atoms, 5×5×5 k-mesh, further k-points of its own for the field's response): 13 s on 16 vCPUs (AMD EPYC).", "Our DFT code, RPA@r²SCAN dielectric matrix at one q-point with its ground state (11 atoms, 9 k-points, 1,156 empty bands, 150 eV screening cutoff): 90 s on 16 vCPUs (AMD EPYC).", "Our DFT code, DD-RSH-CAM single point (11 atoms, 80 k-points): 61 s on 16 vCPUs (AMD EPYC).", "Our DFT code, DD-RSH-CAM's screened stand-in single point with band energies (11 atoms, 80 k-points, bands at 1 k-point): 65 s on 16 vCPUs (AMD EPYC).", "Our DFT code, r²SCAN single point, 2 runs (11 atoms): 9 s (48 k-points) and 15 s (162 k-points) on 4 vCPUs (AMD EPYC).", "Our DFT code, r²SCAN single point with band energies (11 atoms, 5×5×5 k-mesh, bands at 75 k-points): 10 s on 16 vCPUs (AMD EPYC).", "Our DFT code, r²SCAN single point with band energies (11 atoms, 5×5×5 k-mesh, bands at 29 k-points): 16 s on 4 vCPUs (AMD EPYC).", "Our DFT code, HSE06 single point with band energies (11 atoms, 80 k-points, bands at 1 k-point): 41 s on 16 vCPUs (AMD EPYC).", "Our DFT code, r²SCAN single point with band energies (11 atoms, 80 k-points, bands at 4 k-points): 9 s on 4 vCPUs (AMD EPYC).", "Our DFT code, r²SCAN DFPT Γ-point phonons, permittivity and Born charges with their ground state (11 atoms, 5×5×5 k-mesh, further k-points of its own for the field's response): 40 s on 16 vCPUs (AMD EPYC).", "pydefect, finite-size charge corrections, 19 runs: 2 to 3 s each on 4 vCPUs (AMD EPYC), summing to 47 s.", "Its runs, timed or not, include those on the perfect crystal, and the semilocal search for the defect's structures."]}}